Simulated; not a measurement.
{"formula": "La2Si4CN6", "space_group": "Pnma", "property": "vacancy", "of": {"defect": "Si vacancy", "charge": 0}, "method": {"name": "r²SCAN supercell, relaxed in a fixed cell", "program": "dft", "known_error": "In 25 pure metals the vacancy's energy was 0.3 eV from the measured one on average and up to 1.1 eV off, and five vacancies other than O's in compounds with a gap were 0.2 to 1.1 eV too low; no alloy or metallic compound was checked, and of magnetic compounds only two oxides, whose O vacancies were 0.3 and 0.9 eV too high."}, "notes": ["Only the neutral defect was calculated, though in a crystal with a gap a charged one may cost less.", "An element's sites are numbered in the order in which the structure lists them.", "The remaining notes are on the crystal's structure and ground state.", "The gap in r²SCAN is typically 20 to 30% too narrow, by our tests."], "caution": "Some of these results are doubtful; see the notes after them.", "structure": {"cell": {"a": 10.179, "b": 6.014, "c": 10.551}, "sites": [["La", "4c", 0.05, 0.25, 0.1047], ["La", "4c", 0.4089, 0.25, 0.0612], ["Si", "4c", 0.0172, 0.25, 0.7399], ["Si", "4c", 0.2972, 0.25, 0.5758], ["Si", "8d", 0.2275, 0.0037, 0.3305], ["C", "4c", 0.2047, 0.25, 0.7369], ["N", "4c", 0.2693, 0.25, 0.2545], ["N", "4c", 0.4648, 0.25, 0.6069], ["N", "8d", 0.0548, 0.5206, 0.3335], ["N", "8d", 0.2225, 0.51, 0.9871]], "relaxed_in": "r²SCAN", "starting_structure": "a calculated one from the Materials Project"}, "values": {"formation_energy_with_its_atom_put_in_its_element_eV": null, "element_as": null, "change_of_net_moment_muB": null}, "ground_state": {"method": "r²SCAN", "program": "dft", "energy_above_hull_meV_per_atom": 0, "magnetic_order": "none"}, "notes_on_the_results": {"notes": ["Those differ slightly, which adds to the error of any difference between the runs, and can by itself fail a check.", "Its energy isn't settled. Of the 65 atoms over 5.0 Å away, it moves 2 by more than the 0.5 Å that is allowed. The largest such move is N's 0.53 Å, so the supercell may be too small for it, or the crystal unstable. The crystal itself has a lower form, into which the defect lets it relax. With the atom put back, the supercell of 104 atoms relaxes to 2 meV per atom under the crystal, or 0.21 eV in all. There N has moved furthest, by 0.30 Å, and to within 0.1 Å the space group is P2_1/c. In a supercell of 104 atoms that repeats every 11.8 Å, the calculation gave 8.30 eV for the vacancy on Si1, against Si (space group Fd-3m). The vacancy is set against the supercell relaxed without it, which lies 0.21 eV under the undistorted crystal. A lone vacancy's energy in this crystal may be very different, so nothing here counts as a value. A learned potential (PET-OMat) gave DFT its first guess. 14 further starting structures for DFT had a new bond between two of the vacancy's anions, or one anion moved into the empty site. One of the second kind gave the lowest form. Its lead over the other forms may include the crystal's own gain."]}, "run_times": {"this_property": ["The learned potential PET-OMat, relaxations of a supercell with a vacancy (103 atoms, 3 defect positions): 92 s on 16 vCPUs (AMD EPYC).", "r²SCAN relaxation in a fixed cell, 28 runs (4 k-points): from 32 s (103 atoms, 7 steps) to 1.9 min (103 atoms, spin-polarised, 8 steps) on 16 vCPUs (AMD EPYC), summing to 27 min.", "r²SCAN single point, 4 runs (103 atoms, 4 k-points, spin-polarised): 93 s to 2.5 min each on 16 vCPUs (AMD EPYC), summing to 7.8 min.", "r²SCAN single point, 52 runs: from 12 s (52 atoms, 32 k-points) to 68 s (103 atoms, 4 k-points, spin-polarised) on 16 vCPUs (AMD EPYC), summing to 32 min.", "r²SCAN single point (52 atoms, 8 k-points): 18 s on 4 vCPUs (AMD EPYC).", "r²SCAN relaxation in a fixed cell (103 atoms, 4 k-points, spin-polarised, 8 steps): 10 min on 16 vCPUs (AMD EPYC).", "Together these used 21 vCPU-hours.", "Its runs, timed or not, include those on the perfect crystal, but not any shared ones behind its element's energy."]}}